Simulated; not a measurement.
{"material": "amorphous Sn₂₉Al₂₇Si₂₃In₂₁ oxide", "family": "amorphous oxide semiconductors", "design": {"base": "In", "second": "Al", "second_percent": 27, "third": "Si", "third_percent": 23, "fourth": "Sn", "fourth_percent": 29}, "nominal_atomic_percent": {"Al": 9.78, "In": 7.61, "O": 63.77, "Si": 8.33, "Sn": 10.51}, "method": "One cell of this glass, which learned potentials quenched from the melt and DFT then relaxed. One cell's values scatter about the glass's. Springs kept the hot anions from pairing. So fast a quench leaves more disorder than a real glass has, and the composition may really crystallise or unmix. VASP then calculated the cells in r²SCAN+rVV10 at one k-point, without spin. A cell counts as relaxed if no force is over 0.15 eV/Å. A learned potential proposes how the ions follow a strain or a field, and directions in which it slides are pinned. That can leave one cell's modulus a fifth too high. The moduli are Voigt's averages, an upper bound. Neighbours are counted within 1.32 times the cation's usual distance to its three nearest anions, and their means are over the cations. The mean bond length averages each kind of bond's median. The formation energy is from the elements' crystals and molecules, whose runs had their own cutoff and k-meshes, with no correction. The electrons' responses are plain r²SCAN's. The spectrum is of independent electrons on a finer mesh, with the empty bands raised by HSE06's shift. Tauc's line is fitted where α is 30,000 to 200,000 per cm, and no gap is given where it ends well below the cells' lowest transitions. The index is at 633 nm, from ε∞ in a finite field, with that spectrum's dispersion.", "check_against_measurements": {"summary": "Against measurements on dense films and bulk glasses of oxides and oxynitrides, this method's mean error, and its root-mean-square error in a change, were: density 1% low and 5% (45 cases); Young's modulus 18% low and 21% (29 cases); index 1% high and 3% (34 cases); dielectric constant κ 3% low and 37% (76 cases); Tauc gap 13% low and 23% (31 cases, and 1 with no value). Over amorphous materials of all sorts, they were 1% high and 2% for 50 bond lengths, and 1% high and 13% for 53 coordination numbers. No formation energy or thermal conductivity was compared.", "properties": {"density": {"bar": "met", "least_change_taken_as_resolved": "12%"}, "Young's modulus": {"bar": "missed, with an error in a change of 21% (23% among films), against a bar of 11% and 64% for predicting no change", "least_change_taken_as_resolved": "26%"}, "refractive index": {"bar": "missed, with an error in a change of 4.1% among films, against a bar of 3.5% and 19% for predicting no change", "least_change_taken_as_resolved": "7%"}, "dielectric constant κ": {"bar": "missed, with an error in a change of 37% (45% among films), against a bar of 15% and 90% for predicting no change", "least_change_taken_as_resolved": "57%"}, "mean bond length": {"bar": "missed, with an error in a change of 2.7% among films, against a bar of 2% and 22% for predicting no change", "least_change_taken_as_resolved": "4%"}, "mean coordination number": {"bar": "missed, with an error in a change of 13% (15% among films), against a bar of 10% and 69% for predicting no change", "least_change_taken_as_resolved": "17%"}}}, "atoms_in_the_cell": {"Al": 10, "In": 8, "O": 65, "Si": 8, "Sn": 11}, "density_g_per_cm3": 5.0, "youngs_modulus_gpa": 115.174, "mean_coordination": 5.216, "mean_bond_length_angstrom": 1.978, "formation_energy_ev_per_atom": -2.395, "static_dielectric_constant": 12.04, "refractive_index": 1.852, "tauc_gap_ev": 3.209, "bulk_modulus_gpa": 100.433, "shear_modulus_gpa": 43.998, "electronic_dielectric_constant": 3.329, "hse06_gap_between_levels_at_gamma_ev": 3.013, "failures": [], "structure_from_the_learned_potential": {"cubic_cell_side_angstrom": 10.809, "positions_angstrom": {"Al": [[2.488, 6.007, 8.729], [1.232, 3.928, 0.075], [4.465, 8.165, 8.529], [5.193, 2.984, 1.071], [6.964, 8.554, 7.448], [1.244, 2.799, 2.949], [9.95, 2.044, 10.232], [2.241, 9.19, 7.173], [1.698, 5.958, 2.566], [0.115, 3.938, 7.71]], "In": [[7.841, 0.966, 2.28], [2.933, 8.206, 0.733], [7.354, 8.009, 2.584], [1.632, 10.688, 4.347], [10.01, 7.77, 7.849], [9.616, 2.645, 4.657], [8.465, 4.798, 9.7], [4.114, 3.358, 9.231]], "O": [[4.007, 10.075, 1.786], [1.344, 5.252, 7.504], [10.581, 7.173, 6.086], [1.397, 2.509, 1.134], [5.694, 0.92, 3.434], [3.699, 10.356, 4.415], [0.005, 3.957, 5.821], [1.993, 0.281, 6.463], [0.79, 9.346, 8.284], [0.977, 2.418, 7.713], [8.314, 2.422, 9.59], [6.163, 6.079, 2.2], [7.246, 6.524, 9.822], [3.987, 5.085, 8.05], [1.081, 6.511, 4.149], [2.512, 4.511, 9.911], [8.705, 4.65, 0.929], [6.643, 10.221, 6.703], [1.067, 7.715, 1.805], [3.52, 5.913, 5.232], [2.284, 10.151, 10.475], [9.443, 2.055, 1.135], [1.191, 10.537, 2.175], [5.233, 4.056, 5.006], [10.659, 9.128, 10.693], [9.129, 4.228, 7.784], [2.725, 2.835, 5.742], [8.527, 9.866, 2.057], [5.921, 1.59, 9.052], [5.241, 1.49, 6.014], [2.089, 4.335, 3.464], [3.502, 1.73, 8.043], [8.009, 2.487, 6.145], [8.569, 7.065, 3.86], [2.889, 7.553, 7.83], [2.844, 1.712, 3.082], [8.46, 8.884, 8.509], [5.967, 9.189, 3.566], [4.281, 7.307, 10.149], [0.797, 5.266, 1.154], [6.15, 6.441, 4.894], [1.775, 8.753, 5.529], [5.428, 4.307, 10.71], [3.77, 9.745, 7.908], [0.134, 0.726, 9.791], [5.984, 9.218, 8.955], [6.295, 8.306, 0.823], [10.695, 9.035, 3.981], [7.79, 0.004, 10.44], [7.993, 7.508, 6.438], [3.402, 6.468, 2.221], [6.594, 1.927, 0.794], [10.691, 3.605, 9.764], [8.029, 2.983, 3.05], [9.082, 7.681, 1.003], [10.427, 3.725, 2.899], [3.945, 2.027, 0.253], [0.517, 1.629, 4.109], [8.23, 4.986, 5.453], [4.745, 3.587, 2.624], [6.574, 4.469, 7.488], [9.963, 6.308, 9.301], [1.721, 7.089, 10.056], [5.555, 7.399, 7.361], [8.583, 0.649, 4.297]], "Si": [[7.141, 1.428, 10.118], [4.79, 10.21, 3.27], [7.809, 6.538, 5.151], [9.128, 3.494, 1.943], [7.906, 4.025, 6.715], [0.772, 10.087, 9.753], [2.224, 1.798, 6.972], [0.562, 7.868, 4.904]], "Sn": [[5.745, 6.301, 0.271], [7.657, 8.792, 10.312], [4.759, 5.483, 3.505], [2.644, 0.794, 1.169], [4.276, 2.406, 4.347], [6.974, 0.816, 5.324], [10.424, 9.265, 1.987], [10.792, 6.888, 0.186], [5.08, 0.346, 7.767], [5.131, 5.595, 6.537], [1.739, 4.895, 5.454]]}}, "structure_relaxed_by_dft": {"cubic_cell_side_angstrom": 10.768, "positions_angstrom": {"Al": [[2.483, 5.991, 8.713], [1.263, 3.914, 0.06], [4.427, 8.138, 8.474], [5.179, 2.976, 1.06], [6.947, 8.5, 7.42], [1.256, 2.806, 2.921], [9.93, 2.068, 10.193], [2.217, 9.159, 7.113], [1.7, 5.933, 2.551], [0.12, 3.918, 7.722]], "In": [[7.815, 0.993, 2.276], [2.873, 8.17, 0.711], [7.296, 7.977, 2.597], [1.608, 10.662, 4.318], [9.983, 7.72, 7.85], [9.591, 2.676, 4.641], [8.317, 4.787, 9.635], [4.134, 3.334, 9.169]], "O": [[3.974, 10.041, 1.814], [1.338, 5.23, 7.504], [10.583, 7.161, 6.084], [1.38, 2.493, 1.105], [5.747, 0.896, 3.405], [3.718, 10.531, 4.434], [0.01, 3.957, 5.815], [1.94, 0.251, 6.444], [0.777, 9.306, 8.236], [0.954, 2.388, 7.684], [8.289, 2.442, 9.555], [6.152, 6.033, 2.202], [7.157, 6.539, 9.792], [3.966, 5.052, 8.0], [1.064, 6.473, 4.122], [2.565, 4.511, 9.9], [8.729, 4.681, 0.89], [6.655, 10.156, 6.664], [1.039, 7.673, 1.8], [3.51, 5.908, 5.208], [2.273, 10.096, 10.421], [9.411, 2.077, 1.132], [1.168, 10.497, 2.15], [5.194, 4.008, 5.009], [10.594, 9.084, 10.646], [9.105, 4.208, 7.764], [2.713, 2.793, 5.72], [8.464, 9.838, 2.066], [5.914, 1.592, 9.002], [5.275, 1.492, 6.013], [2.114, 4.326, 3.453], [3.485, 1.691, 8.016], [7.998, 2.447, 6.157], [8.557, 7.031, 3.844], [2.855, 7.522, 7.786], [2.83, 1.737, 3.02], [8.418, 8.829, 8.493], [5.868, 9.081, 3.616], [4.214, 7.266, 10.082], [0.814, 5.227, 1.151], [6.144, 6.394, 4.87], [1.828, 8.712, 5.439], [5.453, 4.29, 10.652], [3.759, 9.698, 7.81], [0.123, 0.727, 9.758], [5.933, 9.208, 8.913], [6.218, 8.3, 0.838], [10.638, 9.007, 3.966], [7.783, 0.004, 10.384], [7.98, 7.422, 6.443], [3.404, 6.441, 2.186], [6.572, 1.919, 0.786], [10.696, 3.603, 9.704], [7.989, 3.022, 3.032], [9.01, 7.657, 1.018], [10.406, 3.745, 2.892], [3.94, 2.017, 0.233], [0.524, 1.647, 4.087], [8.202, 4.923, 5.419], [4.737, 3.555, 2.619], [6.565, 4.448, 7.497], [9.855, 6.256, 9.28], [1.65, 7.054, 10.005], [5.538, 7.361, 7.337], [8.599, 0.666, 4.277]], "Si": [[7.127, 1.427, 10.076], [4.782, 10.19, 3.28], [7.8, 6.485, 5.129], [9.105, 3.528, 1.935], [7.886, 3.986, 6.706], [0.752, 10.041, 9.707], [2.202, 1.766, 6.95], [0.571, 7.841, 4.871]], "Sn": [[5.667, 6.294, 0.294], [7.602, 8.757, 10.288], [4.737, 5.429, 3.496], [2.632, 0.792, 1.15], [4.251, 2.335, 4.347], [6.998, 0.804, 5.316], [10.361, 9.225, 1.972], [10.692, 6.805, 0.207], [5.084, 0.326, 7.734], [5.12, 5.565, 6.507], [1.734, 4.89, 5.451]]}}, "run_times": ["melt and quench on the learned potential PET-MAD-S 1.6 (with VASP's single points, to correct its pressure), 6 runs (99 to 102 atoms): 2,311 to 9,537 s each on 16 vCPUs (AMD EPYC, Intel Xeon).", "r²SCAN+rVV10 relaxation in VASP, 6 runs (99 to 102 atoms): 441 to 2,252 s each on 16 vCPUs (AMD EPYC, Intel Xeon).", "r²SCAN response to a field in VASP, 4 runs (100 to 102 atoms): 891 to 2,800 s each on 16 vCPUs (AMD EPYC, Intel Xeon).", "r²SCAN+rVV10 force constants in VASP, 4 runs (100 to 102 atoms): 755 to 1,185 s each on 16 vCPUs (AMD EPYC).", "r²SCAN+rVV10 elastic constants in VASP, 6 runs (99 to 102 atoms): 932 to 1,824 s each on 16 vCPUs (AMD EPYC, Intel Xeon).", "HSE06 levels in VASP, 4 runs (100 to 102 atoms): 229 to 242 s each on 16 vCPUs (AMD EPYC).", "r²SCAN optical spectrum in VASP, 4 runs (100 to 102 atoms): 1,408 to 1,828 s each on 16 vCPUs (AMD EPYC)."]}